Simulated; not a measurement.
{"formula": "Tl2DyInI6", "space_group": "R3", "property": "relaxed structure and formation energy", "method": {"name": "r²SCAN+rVV10", "program": "our DFT code"}, "notes": ["A learned potential took the relaxation's first steps, and DFT finished it. No distortion of lower symmetry was looked for, except any that an order of spins or orbitals brings, so the crystal may be unstable against one.", "The values with spin–orbit coupling rest on a further run, with no atom moved. All the others leave it out. In our tests on six compounds, our DFT code and VASP differed by 0.01 eV per atom on average in the coupling's effect on the formation energy.", "The hull is built from a list of measured and predicted phases of these elements, in the same method. Most of those were relaxed by a learned potential and then loosely by DFT, which in a few left the potential's cell as it was.", "A label such as Tl1 counts that element's sites, in the structure's order.", "Our list of phases has no other structure of this formula, so none was compared.", "Dy is calculated as trivalent, with its 4f electrons held in the core, so their moment and levels are left out. Its PAW file is pslibrary's, regenerated with an added f projector that was set by agreement with VASP.", "Holding 4f in the core leaves false steps in formation energy from one lanthanide to the next. The energy above the hull mostly cancels these steps. A frozen 4f shell overstates the lanthanides' contraction. In our r²SCAN tests against measured cells, insulators' volumes were typically 2% too large with Pr or Nd and 1 to 2% too small with Dy to Tm, against 0.5% too large with Y, La or Lu.", "The gap in r²SCAN+rVV10 is usually too narrow, but the 4f levels that are left out, above all Pr's and Tb's, can really lie inside a wide gap, and make the real one narrower still.", "With spin–orbit coupling a gap in r²SCAN+rVV10 is usually too narrow, so it needn't be nearer the real one than the gap without.", "Its values with spin–orbit coupling are our DFT code's without it, plus the changes that VASP finds in r²SCAN, since our DFT code can't add it with our PAW files that hold 4f electrons in the core."], "structure": {"cell": {"a": 8.581, "c": 20.828}, "sites": [["Tl", "3a", 0, 0, 0], ["Tl", "3a", 0, 0, 0.4792], ["Dy", "3a", 0, 0, 0.6906], ["In", "3a", 0, 0, 0.201], ["I", "9b", 0.0207, 0.4017, 0.4373], ["I", "9b", 0.059, 0.6808, 0.2693]], "relaxed_in": "r²SCAN+rVV10", "before_relaxation": {"source": "a calculated one from the Alexandria database", "space_group": "R3", "cell": {"a": 8.599, "c": 22.375}, "sites": [["Tl", "3a", 0, 0, 0], ["Tl", "3a", 0, 0, 0.4899], ["Dy", "3a", 0, 0, 0.6892], ["In", "3a", 0, 0, 0.1963], ["I", "9b", 0.02, 0.3968, 0.4308], ["I", "9b", 0.0631, 0.6899, 0.2722]]}}, "values": {"formation_energy_eV_per_atom": -0.992, "energy_above_hull_meV_per_atom": 48, "band_gap_eV": 2.64, "gap_is_direct": false, "least_direct_gap_eV": 2.77, "density_g_per_cm3": 5.43, "volume_Å3_per_atom": 44.27, "magnetic_order_without_4f_moments": "none", "formation_energy_with_spin_orbit_eV_per_atom": -0.951, "band_gap_with_spin_orbit_eV": 2.51, "least_direct_gap_with_spin_orbit_eV": 2.6, "dimensions_of_bonding": 3, "is_polar": true, "nearest_neighbours_Å": {"Dy–I": 3.01, "In–I": 3.34, "Tl–I": 3.46}, "neighbours": {"Tl1": "6 I (3 at 3.46 and 3 at 3.53 Å) [TlI₆ octahedron, angles 73 to 106°]", "Tl2": "6 I (3 at 3.47 and 3 at 3.53 Å)", "Dy": "6 I (3 at 3.01 and 3 at 3.03 Å) [DyI₆ octahedron, angles 87 to 94°]", "In": "6 I (3 at 3.34 and 3 at 3.45 Å) [InI₆ octahedron, angles 82 to 103°]", "I1": "1 Dy at 3.01 Å, 1 In at 3.45 Å and 2 Tl at 3.47 and 3.53 Å", "I2": "1 Dy at 3.03 Å, 1 In at 3.34 Å and 2 Tl at 3.46 and 3.53 Å"}, "lowest_mixture_of_other_formulas": [{"formula": "DyI3", "space_group": "R-3", "share_of_atoms": 0.4, "formation_energy_eV_per_atom": -1.617, "structure_is_by_analogy": true}, {"formula": "TlI", "space_group": "Cmcm", "share_of_atoms": 0.4, "formation_energy_eV_per_atom": -0.724, "structure_is_from": "the Materials Project"}, {"formula": "InI", "space_group": "Cmcm", "share_of_atoms": 0.2, "formation_energy_eV_per_atom": -0.522, "structure_is_from": "the Materials Project"}], "energy_above_that_mixture_meV_per_atom": 48}, "notes_on_the_results": {"notes": ["Through its 6 I, Tl1 shares a face with 1 In, edges with 3 Dy, and corners with 6 Tl (Tl–I–Tl 112 to 129°) and 3 In. Through its 6 I, Tl2 shares a face with 1 Dy, edges with 3 In, and corners with 6 Tl (Tl–I–Tl 112 to 129°) and 3 Dy. Through its 6 I, Dy shares a face with 1 Tl, edges with 3 Tl, and corners with 3 Tl and 6 In. Through its 6 I, In shares a face with 1 Tl, edges with 3 Tl, and corners with 3 Tl and 6 Dy.", "The formation energy is relative to hcp Tl, hcp Dy (taken without spin, though weak 5d moments would lower that metal by about 20 meV per atom in r²SCAN with 4f frozen), fcc In and solid I₂.", "No moments survive from a start with parallel spins.", "The band gap is indirect, from the zone-boundary point k = (0, 0, 1.5) to the zone-boundary point k = (0.5, 0, 0.5). The least direct gap lies at the zone-boundary point k = (0, 0, 1.5). Here k is in the reciprocal axes of the conventional cell.", "In VASP's r²SCAN, the gap with spin–orbit coupling is 2.55 eV, against 2.68 eV without it. Its band edges weren't searched for again with spin–orbit coupling, so its gap with that may be too wide."], "on_the_method": {"known_error": "On compounds with a large volume per atom in our tests, it missed measured formation enthalpies by 0.06 eV per atom and volumes by 1.7% on average. Its competing phases and elements may have used any of our builds. Put on one zero, their energies agreed within 0.13 meV per atom in nine of ten, but about one magnetic run in fifty ended in another state."}}, "run_times": {"relaxation_and_ground_state": ["The learned potential PET-OMat, first guess at the structure, which DFT may not use (10 atoms): 9 s on 4 vCPUs (AMD EPYC).", "Our DFT code, r²SCAN+rVV10 single point (10 atoms, 25 k-points, spin-polarised): 10 s on 4 vCPUs (AMD EPYC).", "Our DFT code, r²SCAN+rVV10 relaxation, 3 runs (10 atoms): from 10 s (3×3×3 k-mesh, 5 steps) to 19 s (25 k-points, 7 steps) on 16 vCPUs, summing to 41 s.", "Our DFT code, r²SCAN+rVV10 single point with band energies, 2 runs (10 atoms, 3×3×3 k-mesh): 7 s (bands at 44 k-points) and 45 s (bands at 34 k-points) on 16 vCPUs.", "Our DFT code, r²SCAN+rVV10 single point with band energies (10 atoms, 3×3×3 k-mesh, bands at 22 k-points): 13 s on 4 vCPUs (AMD EPYC)."]}}